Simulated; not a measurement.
{"formula": "BaS3", "space_group": "P-42_1m", "property": "point defect", "of": {"defect": "interstitial H"}, "method": {"name": "HSE06 supercell at one k-point, with the atoms held where r²SCAN+rVV10 left them after a search in PBEsol, and corrected for its size", "program": "VASP 6.6.1, with our DFT code for the band gap and the permittivities, and pydefect 0.10.1 for the correction", "known_error": "This sort of defect wasn't checked systematically, but donors' levels deeper than 0.1 eV were 0.3 eV from measured ones on average, and anion vacancies' 0.5 eV."}, "notes": ["Charges from +1 to −1 were calculated, in a supercell of 48 atoms whose images lie 9.7 Å apart. There, at one mean-value k-point, away from Γ, VASP relaxed twelve defect structures with PBEsol, and then, with r²SCAN+rVV10, the best at each charge that the defect held. A relaxation stops, often at its first step in the second functional, once it is predicted to gain under 4 meV more in the first or 8 meV in the second, and that gain is counted. One that runs out of steps may have up to 50 meV left. The size correction (after Kumagai and Oba) uses a static permittivity of 10.1 to 11.8 by axis.", "Only its likeliest places were calculated, so a lower one may have been missed. Only the nearest neighbours are listed, so longer bonds may be left out.", "The remaining notes are on the crystal's structure and ground state.", "The gap in r²SCAN+rVV10 is typically 20 to 30% too narrow, by our tests."], "caution": "Some of these results are doubtful; see the notes after them.", "values": {"host_band_gap_eV": 2.47, "stable_charges": [1, 0, -1], "transition_levels": [{"charges": "+1/0", "above_valence_band_eV": 0.96, "below_conduction_band_eV": 1.51}, {"charges": "0/-1", "above_valence_band_eV": 1.05, "below_conduction_band_eV": 1.42}]}, "structure": {"cell": {"a": 6.874, "c": 4.16}, "sites": [["Ba", "2a", 0, 0, 0], ["S", "2c", 0, 0.5, 0.2069], ["S", "4e", 0.1797, 0.6797, 0.4775]], "relaxed_in": "r²SCAN+rVV10", "starting_structure": "a calculated one from the Materials Project"}, "ground_state": {"method": "r²SCAN+rVV10", "program": "our DFT code", "energy_above_hull_meV_per_atom": 0, "magnetic_order": "none"}, "notes_on_the_results": {"notes": ["VASP then ran HSE06 on three of the defect's structures and on the perfect cell, with the atoms held. Those are the states that were stable in r²SCAN or might become so, and the hybrid hasn't tested any other charge. The valence-band top is the perfect cell's highest level, moved by r²SCAN's step from its k-point to the true top, and the gap of 2.5 eV is HSE06's by our DFT code.", "As the Fermi level rises through the gap, the defect's charge goes from +1 to 0, then −1. (+1/0) lies 0.96 eV above the valence-band top and 1.51 eV below the conduction-band bottom. (0/−1) lies 1.05 eV above the valence-band top and 1.42 eV below the conduction-band bottom.", "Counting from the valence-band top, the study from r²SCAN+rVV10's energies, in the same gap, has (+1/0) at 0.88 eV; (0/−1) at 1.08 eV.", "At a charge of +1, it has 1 S at 1.34 Å. At a charge of 0, with one unpaired electron and 53% of the atoms' spin on one S, it has 1 S at 1.35 Å. At a charge of −1, it has 1 S at 1.36 Å.", "The charge 0 is stable by only 0.05 eV, which is within this method's error, so it may not be stable at all. HSE06 often makes so wide a gap too narrow, by a few tenths of an eV or, in the widest, by over 2 eV, so levels may lie further from one edge or both than is given, and one just inside the true gap may be missed.", "The remaining notes are on the crystal's structure and ground state.", "Learned potentials relaxed some other structures of this formula and put them higher, and DFT didn't calculate them, so one may still be lower."]}, "run_times": {"this_property": ["Our DFT code, r²SCAN single point, 2 runs (8 atoms): 5 s (48 k-points) and 9 s (192 k-points) on 4 vCPUs (AMD EPYC).", "Our DFT code, r²SCAN single point with band energies, 4 runs (8 atoms): from 6 s (48 k-points, bands at 5 k-points) to 11 s (48 k-points, bands at 54 k-points) on 4 vCPUs (AMD EPYC), summing to 32 s.", "Our DFT code, HSE06 single point with band energies (8 atoms, 54 k-points, bands at 1 k-point): 25 s on 16 vCPUs (AMD EPYC).", "Our DFT code, r²SCAN DFPT Γ-point phonons, permittivity and Born charges with their ground state (8 atoms, 72 k-points, further k-points of its own for the field's response): 16 s on 16 vCPUs (AMD EPYC).", "pydefect, finite-size charge corrections, 14 runs: 2 to 4 s each on 4 vCPUs, summing to 35 s.", "Its runs, timed or not, include those on the perfect crystal, and the semilocal search for the defect's structures."]}}